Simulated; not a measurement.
{"series": "ZrO2 with n Ce on cation sites, in a cell of 32 formula units, as a (111) film at 0% strain", "what_changes": "the number n", "about": "These values are gathered from the members' own records, and the series may have further members that aren't given here. A pair of members is compared in the methods that have both. The methods disagree on it if two put it in opposite orders, each by more than any stated margin, and it's otherwise too close to tell if one is within that margin. Signs are counted likewise. A percentage is null where the mean size is within the margin. Agreement between methods doesn't show that they're right.", "quantities": [{"quantity": "the monoclinic (P2₁/c) phase's energy over that of the polar phase in the film's named orientation, in meV per formula unit", "methods_and_checks": ["DFT, from structures that the learned potential PET-MAD proposed. Each semilocal functional has its own relaxations, and any other method is a single point on those of r²SCAN+rVV10. A film is a bulk cell, strained from its own composition's stress-free polar phase. This phase takes its lowest orientation on that plane in r²SCAN+rVV10, while the polar one that it's set against isn't turned. The other methods mostly keep that orientation, which needn't be their lowest. The nearest checks against measurements follow, for r²SCAN+rVV10. The tetragonal phase's energy over the monoclinic's at 0 K, against the heats of that change in hot HfO2 and ZrO2: 28% too high on 2 values (mark 30%); the change is 98% off. This missed our marks. Whether the dopants with which one lab found a high remanent polarisation (Y, La, Sr, Ba, Nd, Sm and Er) favour polar over monoclinic HfO2, at 6.25%, more than those with a low one (Al, Ga, In, Mg, Co and Ni): 42 of 42 pairs go the right way. This met our marks. The order within either group wasn't tested. Which way HfO2's phases move with more Y, Sr, Ba, Mg or Ce, against experiment: 5 of 6 go the right way. This met our marks. The wrong one is Mg's."], "members": [{"member": "n = 0 (Zr32O64)", "note": "Its own record lists a doubt. The cell that is listed as the monoclinic phase is strongly distorted, and lies 37% of the way to the tetragonal phase.", "r²SCAN": 27.6, "PBEsol": 36.7, "LDA": 58.0, "HSE06": 16.1}, {"member": "n = 2 (Zr30Ce2O64)", "r²SCAN+rVV10": 60.3, "r²SCAN": 61.1, "PBEsol": 55.2, "LDA": 60.2, "HSE06": 65.4}, {"member": "n = 4 (Zr28Ce4O64)", "note": "No value, as the monoclinic phase relaxed to a structure nearer to the tetragonal phase."}]}, {"quantity": "the tetragonal (P4₂/nmc) phase's energy over that of the polar phase in the film's named orientation, in meV per formula unit", "methods_and_checks": ["DFT, from structures that the learned potential PET-MAD proposed. Each semilocal functional has its own relaxations, and any other method is a single point on those of r²SCAN+rVV10. A film is a bulk cell, strained from its own composition's stress-free polar phase. This phase takes its lowest orientation on that plane in r²SCAN+rVV10, while the polar one that it's set against isn't turned. The other methods mostly keep that orientation, which needn't be their lowest. The nearest checks against measurements follow, for r²SCAN+rVV10. The tetragonal phase's energy over the monoclinic's at 0 K, against the heats of that change in hot HfO2 and ZrO2: 28% too high on 2 values (mark 30%); the change is 98% off. This missed our marks. Whether the dopants with which one lab found a high remanent polarisation (Y, La, Sr, Ba, Nd, Sm and Er) favour polar over monoclinic HfO2, at 6.25%, more than those with a low one (Al, Ga, In, Mg, Co and Ni): 42 of 42 pairs go the right way. This met our marks. The order within either group wasn't tested. Which way HfO2's phases move with more Y, Sr, Ba, Mg or Ce, against experiment: 5 of 6 go the right way. This met our marks. The wrong one is Mg's."], "members": [{"member": "n = 0 (Zr32O64)", "r²SCAN+rVV10": 27.8, "r²SCAN": 31.0, "PBEsol": 27.1, "LDA": 12.6, "HSE06": 32.5}, {"member": "n = 2 (Zr30Ce2O64)", "r²SCAN+rVV10": 17.5, "r²SCAN": 21.8, "PBEsol": 15.7, "LDA": -0.7, "HSE06": 23.5}, {"member": "n = 4 (Zr28Ce4O64)", "r²SCAN+rVV10": 8.9, "r²SCAN": 14.3, "PBEsol": 6.2, "LDA": -11.8, "HSE06": 16.3}], "agreement": {"margin": 2.0, "all methods": {"on_each_member's_sign": {"agree": 1, "disagree": 1, "too_close_to_tell": 1}, "on_each_pair's_order": {"agree": 3, "disagree": 0}}, "r²SCAN against r²SCAN+rVV10": {"on_each_member's_sign": {"agree": 3, "disagree": 0}, "on_each_pair's_order": {"agree": 3, "disagree": 0}, "mean_difference": 4.3, "mean_absolute_difference_as_percent_of_the_mean_size": 23.8, "mean_absolute_difference_in_changes_between_members_as_percent_of_their_mean_size": 11.6}, "PBEsol against r²SCAN+rVV10": {"on_each_member's_sign": {"agree": 3, "disagree": 0}, "on_each_pair's_order": {"agree": 3, "disagree": 0}, "mean_difference": -1.73, "mean_absolute_difference_as_percent_of_the_mean_size": 9.6, "mean_absolute_difference_in_changes_between_members_as_percent_of_their_mean_size": 10.6}, "LDA against r²SCAN+rVV10": {"on_each_member's_sign": {"agree": 1, "disagree": 1, "too_close_to_tell": 1}, "on_each_pair's_order": {"agree": 3, "disagree": 0}, "mean_difference": -18.0, "mean_absolute_difference_as_percent_of_the_mean_size": 99.8, "mean_absolute_difference_in_changes_between_members_as_percent_of_their_mean_size": 29.1}, "HSE06 against r²SCAN+rVV10": {"on_each_member's_sign": {"agree": 3, "disagree": 0}, "on_each_pair's_order": {"agree": 3, "disagree": 0}, "mean_difference": 6.03, "mean_absolute_difference_as_percent_of_the_mean_size": 33.4, "mean_absolute_difference_in_changes_between_members_as_percent_of_their_mean_size": 14.3}}}, {"quantity": "the best-oriented polar phase's energy over that of the polar phase in the film's named orientation, in meV per formula unit", "methods_and_checks": ["DFT, from structures that the learned potential PET-MAD proposed. Each semilocal functional has its own relaxations, and any other method is a single point on those of r²SCAN+rVV10. A film is a bulk cell, strained from its own composition's stress-free polar phase. This phase takes its lowest orientation on that plane in r²SCAN+rVV10, while the polar one that it's set against isn't turned. The other methods mostly keep that orientation, which needn't be their lowest. The nearest checks against measurements follow, for r²SCAN+rVV10. The tetragonal phase's energy over the monoclinic's at 0 K, against the heats of that change in hot HfO2 and ZrO2: 28% too high on 2 values (mark 30%); the change is 98% off. This missed our marks. Whether the dopants with which one lab found a high remanent polarisation (Y, La, Sr, Ba, Nd, Sm and Er) favour polar over monoclinic HfO2, at 6.25%, more than those with a low one (Al, Ga, In, Mg, Co and Ni): 42 of 42 pairs go the right way. This met our marks. The order within either group wasn't tested. Which way HfO2's phases move with more Y, Sr, Ba, Mg or Ce, against experiment: 5 of 6 go the right way. This met our marks. The wrong one is Mg's."], "members": [{"member": "n = 0 (Zr32O64)", "r²SCAN+rVV10": 0.0, "r²SCAN": 0.0, "PBEsol": 0.0, "LDA": 0.0, "HSE06": 0.0}, {"member": "n = 2 (Zr30Ce2O64)", "r²SCAN+rVV10": 0.0, "r²SCAN": 0.0, "PBEsol": 0.0, "LDA": 0.0, "HSE06": 0.0}, {"member": "n = 4 (Zr28Ce4O64)", "r²SCAN+rVV10": 0.0, "r²SCAN": 0.0, "PBEsol": 0.0, "LDA": 0.0, "HSE06": 0.0}], "agreement": {"margin": 2.0, "all methods": {"on_each_member's_sign": {"agree": 0, "disagree": 0, "too_close_to_tell": 3}, "on_each_pair's_order": {"agree": 0, "disagree": 0, "too_close_to_tell": 3}}, "r²SCAN against r²SCAN+rVV10": {"on_each_member's_sign": {"agree": 0, "disagree": 0, "too_close_to_tell": 3}, "on_each_pair's_order": {"agree": 0, "disagree": 0, "too_close_to_tell": 3}, "mean_difference": 0.0, "mean_absolute_difference_as_percent_of_the_mean_size": null, "mean_absolute_difference_in_changes_between_members_as_percent_of_their_mean_size": null}, "PBEsol against r²SCAN+rVV10": {"on_each_member's_sign": {"agree": 0, "disagree": 0, "too_close_to_tell": 3}, "on_each_pair's_order": {"agree": 0, "disagree": 0, "too_close_to_tell": 3}, "mean_difference": 0.0, "mean_absolute_difference_as_percent_of_the_mean_size": null, "mean_absolute_difference_in_changes_between_members_as_percent_of_their_mean_size": null}, "LDA against r²SCAN+rVV10": {"on_each_member's_sign": {"agree": 0, "disagree": 0, "too_close_to_tell": 3}, "on_each_pair's_order": {"agree": 0, "disagree": 0, "too_close_to_tell": 3}, "mean_difference": 0.0, "mean_absolute_difference_as_percent_of_the_mean_size": null, "mean_absolute_difference_in_changes_between_members_as_percent_of_their_mean_size": null}, "HSE06 against r²SCAN+rVV10": {"on_each_member's_sign": {"agree": 0, "disagree": 0, "too_close_to_tell": 3}, "on_each_pair's_order": {"agree": 0, "disagree": 0, "too_close_to_tell": 3}, "mean_difference": 0.0, "mean_absolute_difference_as_percent_of_the_mean_size": null, "mean_absolute_difference_in_changes_between_members_as_percent_of_their_mean_size": null}}}, {"quantity": "the polar phase's gap, in eV", "methods_and_checks": ["DFT, from structures that the learned potential PET-MAD proposed. Each semilocal functional has its own relaxations, and any other method is a single point on those of r²SCAN+rVV10. A film is a bulk cell, strained from its own composition's stress-free polar phase. The gap counts a defect's level. The nearest checks against measurements follow. The HSE06 gap, against a film of Hf0.5Zr0.5O2: 6% too high on 1 value (mark 10%). This met our marks."], "members": [{"member": "n = 0 (Zr32O64)", "r²SCAN+rVV10": 4.4, "r²SCAN": 4.4, "PBEsol": 3.87, "LDA": 3.9, "HSE06": 5.52}, {"member": "n = 2 (Zr30Ce2O64)", "r²SCAN+rVV10": 2.36, "r²SCAN": 2.32, "PBEsol": 2.08, "LDA": 2.15, "HSE06": 3.97}, {"member": "n = 4 (Zr28Ce4O64)", "r²SCAN+rVV10": 2.3, "r²SCAN": 2.26, "PBEsol": 2.02, "LDA": 2.08, "HSE06": 3.86}], "agreement": {"margin": 0.03, "all methods": {"on_each_member's_sign": {"agree": 3, "disagree": 0}, "on_each_pair's_order": {"agree": 3, "disagree": 0}}, "r²SCAN against r²SCAN+rVV10": {"on_each_member's_sign": {"agree": 3, "disagree": 0}, "on_each_pair's_order": {"agree": 3, "disagree": 0}, "mean_difference": -0.0267, "mean_absolute_difference_as_percent_of_the_mean_size": 0.9, "mean_absolute_difference_in_changes_between_members_as_percent_of_their_mean_size": 1.9}, "PBEsol against r²SCAN+rVV10": {"on_each_member's_sign": {"agree": 3, "disagree": 0}, "on_each_pair's_order": {"agree": 3, "disagree": 0}, "mean_difference": -0.363, "mean_absolute_difference_as_percent_of_the_mean_size": 12.0, "mean_absolute_difference_in_changes_between_members_as_percent_of_their_mean_size": 11.9}, "LDA against r²SCAN+rVV10": {"on_each_member's_sign": {"agree": 3, "disagree": 0}, "on_each_pair's_order": {"agree": 3, "disagree": 0}, "mean_difference": -0.31, "mean_absolute_difference_as_percent_of_the_mean_size": 10.3, "mean_absolute_difference_in_changes_between_members_as_percent_of_their_mean_size": 13.8}, "HSE06 against r²SCAN+rVV10": {"on_each_member's_sign": {"agree": 3, "disagree": 0}, "on_each_pair's_order": {"agree": 3, "disagree": 0}, "mean_difference": 1.43, "mean_absolute_difference_as_percent_of_the_mean_size": 47.4, "mean_absolute_difference_in_changes_between_members_as_percent_of_their_mean_size": 23.3}}}, {"quantity": "the barrier to uniform reversal by the tetragonal structure, in meV per formula unit", "methods_and_checks": ["DFT, from structures that the learned potential PET-MAD proposed. Each semilocal functional has its own relaxations, and any other method is a single point on those of r²SCAN+rVV10. A film is a bulk cell, strained from its own composition's stress-free polar phase. A barrier is its top over the starting state, so it leaves out the larger climb from any lower structure on the way. Barriers have no measured values. The nearest checks against measurements follow, for r²SCAN+rVV10. The steepest slope of a uniform reversal's energy against its polarisation, on the route where it's least, against the coercive fields along c of (111) HfO2 films with Ce, Y or Zr: 7.7 times as large on 5 values (mark 50%). This missed our marks. Films switch by nuclei and moving walls."], "members": [{"member": "n = 0 (Zr32O64)", "r²SCAN+rVV10": 42.7, "r²SCAN": 41.2, "PBEsol": 42.0, "LDA": 39.8, "HSE06": 41.2}, {"member": "n = 2 (Zr30Ce2O64)", "r²SCAN+rVV10": 34.0, "r²SCAN": 33.1, "PBEsol": 32.3, "LDA": 29.0, "HSE06": 32.5}, {"member": "n = 4 (Zr28Ce4O64)", "r²SCAN+rVV10": 25.0, "r²SCAN": 25.1, "PBEsol": 22.9, "LDA": 18.9, "HSE06": 24.6}], "agreement": {"margin": 2.0, "all methods": {"on_each_member's_sign": {"agree": 3, "disagree": 0}, "on_each_pair's_order": {"agree": 3, "disagree": 0}}, "r²SCAN against r²SCAN+rVV10": {"on_each_member's_sign": {"agree": 3, "disagree": 0}, "on_each_pair's_order": {"agree": 3, "disagree": 0}, "mean_difference": -0.767, "mean_absolute_difference_as_percent_of_the_mean_size": 2.5, "mean_absolute_difference_in_changes_between_members_as_percent_of_their_mean_size": 9.0}, "PBEsol against r²SCAN+rVV10": {"on_each_member's_sign": {"agree": 3, "disagree": 0}, "on_each_pair's_order": {"agree": 3, "disagree": 0}, "mean_difference": -1.5, "mean_absolute_difference_as_percent_of_the_mean_size": 4.4, "mean_absolute_difference_in_changes_between_members_as_percent_of_their_mean_size": 7.9}, "LDA against r²SCAN+rVV10": {"on_each_member's_sign": {"agree": 3, "disagree": 0}, "on_each_pair's_order": {"agree": 3, "disagree": 0}, "mean_difference": -4.67, "mean_absolute_difference_as_percent_of_the_mean_size": 13.8, "mean_absolute_difference_in_changes_between_members_as_percent_of_their_mean_size": 18.1}, "HSE06 against r²SCAN+rVV10": {"on_each_member's_sign": {"agree": 3, "disagree": 0}, "on_each_pair's_order": {"agree": 3, "disagree": 0}, "mean_difference": -1.13, "mean_absolute_difference_as_percent_of_the_mean_size": 3.3, "mean_absolute_difference_in_changes_between_members_as_percent_of_their_mean_size": 6.2}}}, {"quantity": "the barrier to uniform reversal across the cation planes, in meV per formula unit", "methods_and_checks": ["DFT, from structures that the learned potential PET-MAD proposed. Each semilocal functional has its own relaxations, and any other method is a single point on those of r²SCAN+rVV10. A film is a bulk cell, strained from its own composition's stress-free polar phase. A barrier is its top over the starting state, so it leaves out the larger climb from any lower structure on the way. Barriers have no measured values. The nearest checks against measurements follow, for r²SCAN+rVV10. The steepest slope of a uniform reversal's energy against its polarisation, on the route where it's least, against the coercive fields along c of (111) HfO2 films with Ce, Y or Zr: 7.7 times as large on 5 values (mark 50%). This missed our marks. Films switch by nuclei and moving walls."], "members": [{"member": "n = 0 (Zr32O64)", "r²SCAN+rVV10": 133.0, "r²SCAN": 145.4, "PBEsol": 138.3, "LDA": 137.2, "HSE06": 166.5}, {"member": "n = 2 (Zr30Ce2O64)", "r²SCAN+rVV10": 132.7, "r²SCAN": 144.8, "PBEsol": 137.6, "LDA": 137.2, "HSE06": 165.1}, {"member": "n = 4 (Zr28Ce4O64)", "r²SCAN+rVV10": 132.9, "r²SCAN": 144.7, "PBEsol": 138.3, "LDA": 139.2, "HSE06": 164.4}], "agreement": {"margin": 2.0, "all methods": {"on_each_member's_sign": {"agree": 3, "disagree": 0}, "on_each_pair's_order": {"agree": 0, "disagree": 0, "too_close_to_tell": 3}}, "r²SCAN against r²SCAN+rVV10": {"on_each_member's_sign": {"agree": 3, "disagree": 0}, "on_each_pair's_order": {"agree": 0, "disagree": 0, "too_close_to_tell": 3}, "mean_difference": 12.1, "mean_absolute_difference_as_percent_of_the_mean_size": 9.1, "mean_absolute_difference_in_changes_between_members_as_percent_of_their_mean_size": null}, "PBEsol against r²SCAN+rVV10": {"on_each_member's_sign": {"agree": 3, "disagree": 0}, "on_each_pair's_order": {"agree": 0, "disagree": 0, "too_close_to_tell": 3}, "mean_difference": 5.2, "mean_absolute_difference_as_percent_of_the_mean_size": 3.9, "mean_absolute_difference_in_changes_between_members_as_percent_of_their_mean_size": null}, "LDA against r²SCAN+rVV10": {"on_each_member's_sign": {"agree": 3, "disagree": 0}, "on_each_pair's_order": {"agree": 0, "disagree": 0, "too_close_to_tell": 3}, "mean_difference": 5.0, "mean_absolute_difference_as_percent_of_the_mean_size": 3.8, "mean_absolute_difference_in_changes_between_members_as_percent_of_their_mean_size": null}, "HSE06 against r²SCAN+rVV10": {"on_each_member's_sign": {"agree": 3, "disagree": 0}, "on_each_pair's_order": {"agree": 0, "disagree": 0, "too_close_to_tell": 3}, "mean_difference": 32.5, "mean_absolute_difference_as_percent_of_the_mean_size": 24.4, "mean_absolute_difference_in_changes_between_members_as_percent_of_their_mean_size": null}}}, {"quantity": "the barrier on the lowest free path found, in meV per formula unit", "methods_and_checks": ["DFT, from structures that the learned potential PET-MAD proposed. Each semilocal functional has its own relaxations, and any other method is a single point on those of r²SCAN+rVV10. A film is a bulk cell, strained from its own composition's stress-free polar phase. A barrier is its top over the starting state, so it leaves out the larger climb from any lower structure on the way. On a free path the rows of atoms needn't reverse in step, so its barrier depends on the cell's size. The main method is r²SCAN+rVV10. The other methods have only the saddle that is highest in the main one. Barriers have no measured values. The nearest checks against measurements follow, for r²SCAN+rVV10. The steepest slope of a uniform reversal's energy against its polarisation, on the route where it's least, against the coercive fields along c of (111) HfO2 films with Ce, Y or Zr: 7.7 times as large on 5 values (mark 50%). This missed our marks. Films switch by nuclei and moving walls."], "members": [{"member": "n = 0 (Zr32O64)", "r²SCAN+rVV10": 42.4, "r²SCAN": 41.0, "PBEsol": 41.7, "LDA": 39.4, "HSE06": 40.9}, {"member": "n = 2 (Zr30Ce2O64)", "r²SCAN+rVV10": 30.8, "r²SCAN": 30.5, "PBEsol": 29.4, "LDA": 25.3, "HSE06": 30.7}, {"member": "n = 4 (Zr28Ce4O64)", "r²SCAN+rVV10": 21.0, "r²SCAN": 21.8, "PBEsol": 18.8, "LDA": 13.2, "HSE06": 22.3}], "agreement": {"margin": 2.0, "all methods": {"on_each_member's_sign": {"agree": 3, "disagree": 0}, "on_each_pair's_order": {"agree": 3, "disagree": 0}}, "r²SCAN against r²SCAN+rVV10": {"on_each_member's_sign": {"agree": 3, "disagree": 0}, "on_each_pair's_order": {"agree": 3, "disagree": 0}, "mean_difference": -0.3, "mean_absolute_difference_as_percent_of_the_mean_size": 2.7, "mean_absolute_difference_in_changes_between_members_as_percent_of_their_mean_size": 10.3}, "PBEsol against r²SCAN+rVV10": {"on_each_member's_sign": {"agree": 3, "disagree": 0}, "on_each_pair's_order": {"agree": 3, "disagree": 0}, "mean_difference": -1.43, "mean_absolute_difference_as_percent_of_the_mean_size": 4.6, "mean_absolute_difference_in_changes_between_members_as_percent_of_their_mean_size": 7.0}, "LDA against r²SCAN+rVV10": {"on_each_member's_sign": {"agree": 3, "disagree": 0}, "on_each_pair's_order": {"agree": 3, "disagree": 0}, "mean_difference": -5.43, "mean_absolute_difference_as_percent_of_the_mean_size": 17.3, "mean_absolute_difference_in_changes_between_members_as_percent_of_their_mean_size": 22.4}, "HSE06 against r²SCAN+rVV10": {"on_each_member's_sign": {"agree": 3, "disagree": 0}, "on_each_pair's_order": {"agree": 3, "disagree": 0}, "mean_difference": -0.1, "mean_absolute_difference_as_percent_of_the_mean_size": 3.1, "mean_absolute_difference_in_changes_between_members_as_percent_of_their_mean_size": 13.1}}}, {"quantity": "the polarisation that reverses by the tetragonal structure, in μC/cm²", "methods_and_checks": ["DFT, from structures that the learned potential PET-MAD proposed. Each semilocal functional has its own relaxations, and any other method is a single point on those of r²SCAN+rVV10. A film is a bulk cell, strained from its own composition's stress-free polar phase. The nearest checks against measurements follow, for r²SCAN+rVV10. The polarisation by the tetragonal route, against spontaneous ones inferred from Y-doped HfO2 films: 12% off on 3 values (mark 20%). This met our marks. That polarisation, against √3 times the remanent one of (111) HfO2 films with Ce, Y or Zr: 2.1 times as large on 5 values (mark 20%); the changes are 46% off; 2 of 2 go the right way. This missed our marks. A remanent value counts only the part of a film that is polar and switches."], "members": [{"member": "n = 0 (Zr32O64)", "r²SCAN+rVV10": 53.7, "r²SCAN": 51.7, "PBEsol": 54.5, "LDA": 56.4}, {"member": "n = 2 (Zr30Ce2O64)", "r²SCAN+rVV10": 50.9, "r²SCAN": 48.8, "PBEsol": 51.5, "LDA": 53.2}, {"member": "n = 4 (Zr28Ce4O64)", "r²SCAN+rVV10": 47.6, "r²SCAN": 45.7, "PBEsol": 47.9, "LDA": 49.2}], "agreement": {"margin": 0.3, "all methods": {"on_each_member's_sign": {"agree": 3, "disagree": 0}, "on_each_pair's_order": {"agree": 3, "disagree": 0}}, "r²SCAN against r²SCAN+rVV10": {"on_each_member's_sign": {"agree": 3, "disagree": 0}, "on_each_pair's_order": {"agree": 3, "disagree": 0}, "mean_difference": -2.0, "mean_absolute_difference_as_percent_of_the_mean_size": 3.9, "mean_absolute_difference_in_changes_between_members_as_percent_of_their_mean_size": 3.3}, "PBEsol against r²SCAN+rVV10": {"on_each_member's_sign": {"agree": 3, "disagree": 0}, "on_each_pair's_order": {"agree": 3, "disagree": 0}, "mean_difference": 0.567, "mean_absolute_difference_as_percent_of_the_mean_size": 1.1, "mean_absolute_difference_in_changes_between_members_as_percent_of_their_mean_size": 8.2}, "LDA against r²SCAN+rVV10": {"on_each_member's_sign": {"agree": 3, "disagree": 0}, "on_each_pair's_order": {"agree": 3, "disagree": 0}, "mean_difference": 2.2, "mean_absolute_difference_as_percent_of_the_mean_size": 4.3, "mean_absolute_difference_in_changes_between_members_as_percent_of_their_mean_size": 18.0}}}, {"quantity": "the polarisation that reverses across the cation planes, in μC/cm²", "methods_and_checks": ["DFT, from structures that the learned potential PET-MAD proposed. Each semilocal functional has its own relaxations, and any other method is a single point on those of r²SCAN+rVV10. A film is a bulk cell, strained from its own composition's stress-free polar phase. The nearest checks against measurements follow, for r²SCAN+rVV10. The polarisation by the tetragonal route, against spontaneous ones inferred from Y-doped HfO2 films: 12% off on 3 values (mark 20%). This met our marks. That polarisation, against √3 times the remanent one of (111) HfO2 films with Ce, Y or Zr: 2.1 times as large on 5 values (mark 20%); the changes are 46% off; 2 of 2 go the right way. This missed our marks. A remanent value counts only the part of a film that is polar and switches."], "members": [{"member": "n = 0 (Zr32O64)", "r²SCAN+rVV10": 66.4, "r²SCAN": 67.8, "PBEsol": 66.2, "LDA": 66.1}, {"member": "n = 2 (Zr30Ce2O64)", "r²SCAN+rVV10": 68.2, "r²SCAN": 69.7, "PBEsol": 68.2, "LDA": 68.3}, {"member": "n = 4 (Zr28Ce4O64)", "r²SCAN+rVV10": 70.8, "r²SCAN": 72.1, "PBEsol": 71.1, "LDA": 71.7}], "agreement": {"margin": 0.3, "all methods": {"on_each_member's_sign": {"agree": 3, "disagree": 0}, "on_each_pair's_order": {"agree": 3, "disagree": 0}}, "r²SCAN against r²SCAN+rVV10": {"on_each_member's_sign": {"agree": 3, "disagree": 0}, "on_each_pair's_order": {"agree": 3, "disagree": 0}, "mean_difference": 1.4, "mean_absolute_difference_as_percent_of_the_mean_size": 2.0, "mean_absolute_difference_in_changes_between_members_as_percent_of_their_mean_size": 4.5}, "PBEsol against r²SCAN+rVV10": {"on_each_member's_sign": {"agree": 3, "disagree": 0}, "on_each_pair's_order": {"agree": 3, "disagree": 0}, "mean_difference": 0.0333, "mean_absolute_difference_as_percent_of_the_mean_size": 0.2, "mean_absolute_difference_in_changes_between_members_as_percent_of_their_mean_size": 11.4}, "LDA against r²SCAN+rVV10": {"on_each_member's_sign": {"agree": 3, "disagree": 0}, "on_each_pair's_order": {"agree": 3, "disagree": 0}, "mean_difference": 0.233, "mean_absolute_difference_as_percent_of_the_mean_size": 0.6, "mean_absolute_difference_in_changes_between_members_as_percent_of_their_mean_size": 27.3}}}]}